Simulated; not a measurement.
{"formula": "InGaHfF6", "space_group": "C2", "property": "surface energy and band edges", "of": {"face": "(1 3 -1)", "terminations": ["F, with In at 0.37 Å beneath it as cut", "F, with HfF2 at 0.40 Å beneath it as cut"]}, "method": {"name": "r²SCAN on a slab", "program": "dft"}, "notes": ["The cut breaks 6.1 In–F (2.63 to 2.70 Å), 1.5 Ga–F (2.23 Å) and 1.5 Hf–F (2.03 Å) bonds per nm², for the two new faces together.", "The slab's two sides differ, so its energy and stress are their means, and any pair of numbers is in the order of the terminations.", "The slab is bare and stoichiometric. A learned potential (PET-OMat) chose its cut and starting positions, from which r²SCAN relaxed it, with its middle held.", "The values leave out spin–orbit coupling.", "The remaining notes are on the crystal's structure and ground state.", "The gap of a halide in r²SCAN is typically 25 to 35% too narrow, by our tests."], "caution": "Some of these results are doubtful; see the notes after them.", "structure": {"cell": {"a": 6.009, "b": 11.808, "c": 5.027, "beta": 87.19}, "sites": [["In", "2a", 0, 0, 0], ["Ga", "2b", 0, 0.348, 0.5], ["Hf", "2b", 0, 0.6941, 0.5], ["F", "4c", 0.1229, 0.5785, 0.2514], ["F", "4c", 0.1261, 0.8201, 0.2625], ["F", "4c", 0.2034, 0.2063, 0.3262]], "relaxed_in": "r²SCAN", "starting_structure": "a calculated one from the Alexandria database", "slab": {"atoms": 63, "thickness_A": 19.0, "surface_cell": {"a": 8.02, "b": 8.23, "gamma": 96.9}}}, "values": {"mean_surface_energy_J_per_m2": null, "ionisation_energy_eV": null, "electron_affinity_eV": null}, "ground_state": {"method": "r²SCAN", "program": "dft", "energy_above_hull_meV_per_atom": 167, "magnetic_order": "none"}, "notes_on_the_results": {"notes": ["More than 3.5 Å below the face, neighbouring atoms move 2.5 Å against each other as the slab relaxes, so it may no longer be a piece of this crystal. The relaxed slab lies lower in energy than the crystal. So its figures are unreliable, and none is given as a value.", "The remaining notes are on the crystal's structure and ground state.", "The crystal's relaxation moved far from the starting structure."], "on_the_method": {"known_error": "None applies, since it gives no value."}}, "run_times": {"this_property": ["The learned potential PET-OMat, first guess at the structure, which DFT may not use (9 atoms): 10 s on 4 vCPUs (AMD EPYC).", "The learned potential PET-OMat, screening and relaxations of candidate slabs, 6 runs (at most 128 atoms): from 83 s (1 face) to 8.0 min (14 faces) on 16 vCPUs, summing to 21 min.", "r²SCAN single point, 16 runs: from 16 s (45 atoms, 9 k-points, cell with vacuum) to 13 min (90 atoms, 35 k-points, cell with vacuum) on 16 vCPUs, summing to 27 min.", "r²SCAN single point, 7 runs: from 14 s (9 atoms, 64 k-points) to 43 s (18 atoms, 42 k-points) on 4 vCPUs, summing to 2.5 min.", "r²SCAN relaxation in a fixed cell, 4 runs (cell with vacuum): from 31 s (45 atoms, 4 k-points, 10 steps) to 2.8 min (63 atoms, 4 k-points, 37 steps) on 16 vCPUs, summing to 5.5 min.", "r²SCAN single point with band energies (63 atoms, 9 k-points, bands at 20 k-points, cell with vacuum): 3.1 min on 16 vCPUs (Intel Xeon).", "r²SCAN single point with band energies, 2 runs (9 atoms, bands at 1 k-point): 8 s (36 k-points) and 9 s (45 k-points) on 4 vCPUs (AMD EPYC).", "HSE06 single point with band energies (9 atoms, 36 k-points, bands at 3 k-points): 12 s on 16 vCPUs (AMD EPYC).", "Together these used 15 vCPU-hours.", "These runs were for 9 cuts of its faces together."]}}